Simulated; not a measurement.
{"formula": "La3CO2", "space_group": "P-3m1", "property": "orbital make-up of the electronic states", "method": {"name": "r²SCAN, with Löwdin's projections of the states", "program": "our DFT code", "known_error": "In our tests on 61 crystals, our DFT code and VASP agreed within 0.05 eV on a centre and 1 point on a share nine times in ten, but another choice of orbitals often changes a share by 10 to 60% of itself, and typically moves a centre by 0.1 eV, or by 0.3 for an early metal's d and 0.7 for a metal's p."}, "notes": ["Our DFT code projects the states on free atoms' orbitals, made orthogonal by Löwdin's method, and our own script averages over energy, so counts and shares are approximate.", "A shell's centre is the mean energy of the middle 80% of its filled states, over all its element's atoms, and its marks are the means around their 10% and 90% points. Its count includes its share of the bonds, so a formally empty shell has one too.", "What a shell has below the lowest energy that is counted, as in the 2s bands of N, O and F, is left out, so its count can be short.", "Energies are from the Fermi level, and states are counted down to −12 eV. A shell may have gaps between its marks, so its centre is a mean and needn't be a level. Weight in a distant band can pull a mark far out, and the centre too.", "Densities of states are of both spins, and are converged to about 5%, except beside narrow peaks and in dips. Those at the Fermi level are averaged over about 0.1 eV, so beside a steep edge they take in its tail.", "The rest of the states lies in shells that aren't named, such as most elements' outer s, or in no orbital, as between the atoms. Most metals' empty p shells aren't projected on, so their neighbours' counts and shares take in part of that weight.", "The d shell of La is wide enough to take in part of the neighbours' states, so its weight in the filled states and at the Fermi level can be too high.", "The f shell of La is empty in the free atom, so its count is mixed in from other states, and its weight in the filled states and at the Fermi level depends much on the projection."], "values": {"filled_shells": {"La 5d": {"electrons_per_atom": 1.7, "centre_eV": -2.77, "lower_mark_eV": -6.8, "upper_mark_eV": -0.5}, "La 4f": {"electrons_per_atom": 0.2, "centre_eV": -2.87, "lower_mark_eV": -5.8, "upper_mark_eV": -0.6}, "C 2p": {"electrons_per_atom": 3.1, "centre_eV": -1.31, "lower_mark_eV": -1.9, "upper_mark_eV": -1.0}, "O 2p": {"electrons_per_atom": 4.8, "centre_eV": -4.88, "lower_mark_eV": -5.6, "upper_mark_eV": -4.3}}, "states_at_the_fermi_level_per_eV_per_atom": 0.24, "mean_states_per_eV_per_atom_in_ranges_from_the_fermi_level": {"−1.5 to 0 eV": 0.59, "−0.3 to 0 eV": 0.23, "0 to 0.3 eV": 0.29, "0 to 1.5 eV": 0.47}, "shares_at_the_fermi_level_percent": {"La 5d": 79, "La 4f": 11, "C 2p": 4, "O 2p": 4, "the rest": 2}, "states_at_the_fermi_level_per_eV_per_atom_of_its_element": {"La 5d": 0.38, "La 4f": 0.054, "C 2p": 0.055, "O 2p": 0.026}}, "structure": {"cell": {"a": 3.767, "c": 9.116}, "sites": [["La", "1a", 0, 0, 0], ["La", "2d", "1/3", "2/3", 0.3389], ["C", "1b", 0, 0, 0.5], ["O", "2d", "1/3", "2/3", 0.8631]], "relaxed_in": "r²SCAN", "starting_structure": "a calculated one from the Open Quantum Materials Database"}, "ground_state": {"method": "r²SCAN", "program": "our DFT code", "energy_above_hull_meV_per_atom": 37, "magnetic_order": "none"}, "notes_on_the_results": {"notes": ["Within 1.5 eV of the Fermi level the density of states, per eV and atom and averaged over about 0.1 eV, is highest (1.45) at −1.10 eV. It stays above half of that from −1.48 to −0.93 eV. Within 1.5 eV of the Fermi level it is lowest (0.14) at −0.70 eV.", "The remaining notes are on the crystal's structure and ground state.", "The crystal lies 37 meV per atom above another structure of this formula, one built by analogy with a form of Pr₃CO₂, in space group Fddd."]}, "run_times": {"this_property": ["Our DFT code, r²SCAN single point with density of states (6 atoms, 484 k-points, 3,200-point k-mesh for the density of states): 16 s on 16 vCPUs (Intel Xeon)."]}}